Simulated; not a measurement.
{"material": "amorphous SiO₂/largely crystalline HfO₂ with an oxide layer of 75% Lu and 25% W", "family": "dipole layers between amorphous silica and largely crystalline hafnia", "design": {"dopant": "W", "codopant": "Lu", "share": 75}, "added_cations_1e14_per_cm2": {"Lu": 5.44, "W": 1.81}, "method": "Learned potentials made this structure. NEP89 quenched the two films, and PET-MAD relaxed them, and then, with every mass set to 25 u, melted the middle of the stack at 5000 K, held it at 3200 K for 4.5 ps, cooled it to 1400 K in 9 ps and then to 100 K, and relaxed it. r²SCAN at 500 eV (PAW, Γ point, dipole correction) then relaxed it for up to 12 steps, towards 0.12 eV/Å. Atoms tagged 0 stayed where the potentials put them, and those tagged 2 moved as one body. The undoped stacks' and crystalline oxides' values were calculated beforehand in the DFT code, with the same PAW files. A threshold shift is the vacuum step of a blank, which is the same stack with a layer of HfO₂, less this stack's.", "check_against_measurements": "This method missed its check: for six elements, differences between mean shifts were 0.32 V off, where 0.25 was allowed and predicting no change gives 0.44. That supports a large change's direction, and not its size. The other quantities are unchecked. No measured shift was compared for Lu. No measured shift was compared for W.", "limits": "There is no silicon channel, gate metal or fixed charge, and the layer was put at the interface by hand. The potentials have no explicit long-range electrostatics. PET-MAD's energies favour large dipoles more than r²SCAN's do, so it probably exaggerates differences between layers. The slab's free faces can set its gap. The melt's height is fixed by an assumed volume for each oxide, which the added thickness mostly repeats.", "note": "This is one small glass. Its step scatters from glass to glass by 0.6 to 1.2 V, depending on the layer, so only the mean of many is a prediction. A state's shares are as the DFT code divides it among the atoms, and another division would give other shares.", "zero_of_the_shifts": "The blank only adds HfO₂ to HfO₂, which should shift nothing, yet its vacuum step lies 0.26 ± 0.05 V from that of the stack with no layer, for an unknown cause. So the zero of these shifts is unsure by about that much, and those from the blank were mostly more negative than the measured ones. This layer's mean shift is negative from the blank and positive from the stack with no layer, so the calculation doesn't show which way it moves a threshold.", "threshold_shift_of_all_cells_V": {"mean": -0.104, "standard_error": 0.07, "cells": 127, "mean_from_the_stack_with_no_layer": 0.164}, "r2SCAN": {"vacuum_step_hafnia_less_silica_eV": -0.451, "slab_gap_eV": 2.836, "highest_filled_state_shares": {"O": 0.88, "Si": 0.01, "Hf": 0.01, "Lu": 0.11, "W": 0.0}, "lowest_empty_state_shares": {"O": 0.39, "Si": 0.01, "Hf": 0.04, "Lu": 0.01, "W": 0.55}, "threshold_shift_V": -1.371, "largest_force_left_eV_per_angstrom": 0.206, "dopants": {"Lu": {"effective_coordination_number": 4.6, "oxygen_bond_angstrom": 2.181, "share_of_its_oxygens_on_Si": 0.52, "share_of_its_oxygens_on_Hf": 0.43}, "W": {"effective_coordination_number": 4.92, "oxygen_bond_angstrom": 1.865, "share_of_its_oxygens_on_Si": 0.18, "share_of_its_oxygens_on_Hf": 0.64}}, "Si_O_Si_bridges": 43, "oxygens_on_one_Si": 10, "O_O_bonds": 0}, "structure_from_the_learned_potentials": {"cell_angstrom": [10.5, 10.5, 29.0], "elements": "O O Si O O O O O O Si Si Si Si O O Si O Si O O O Si Si O O Si O O Si O O O O Si O Si Si O O Si O O O O O O O O Si O O O Si O O O O Si Si Si Si O Si Si O O O O O Si O O Hf O O Hf O Hf Hf O O O Hf Hf O O Hf O Hf O Hf O O O Hf O Hf O O O O O Hf O O O O O O O O O O O O O O O O Hf O O Hf Hf O O O Hf O O Hf Hf O O O Hf O O Hf Hf O Hf Hf Hf O O Lu O O O O O W O O Lu Lu Lu Lu O O O O O W Lu O", "tags": "11001001010010001110111011101010100111100110100101100101011000010011101021212121212121112222221211111221222211121111211111121122221122221221212211111111111111111111111", "positions_angstrom": [[9.476, 2.65, 12.522], [4.481, 8.562, 9.68], [0.344, 5.976, 5.996], [9.718, 9.804, 5.185], [2.56, 0.37, 14.701], [4.152, 6.838, 7.683], [7.251, 0.693, 5.069], [9.514, 4.445, 10.598], [0.529, 8.757, 7.304], [9.113, 9.46, 13.789], [0.458, 9.596, 8.676], [3.5, 6.407, 6.256], [6.12, 5.697, 12.344], [6.832, 5.11, 6.546], [0.654, 3.058, 7.728], [5.507, 4.121, 6.415], [6.925, 10.461, 9.548], [9.477, 8.328, 11.015], [7.808, 5.584, 8.897], [6.113, 8.684, 7.689], [2.851, 2.255, 8.92], [4.326, 3.011, 9.205], [8.265, 5.466, 10.43], [4.323, 5.068, 5.8], [0.458, 7.927, 11.574], [1.818, 8.724, 11.24], [3.958, 4.159, 10.324], [5.189, 3.599, 7.923], [1.213, 2.065, 8.857], [5.562, 2.706, 5.543], [7.062, 4.844, 11.324], [8.28, 10.356, 7.273], [6.539, 1.237, 12.02], [6.818, 10.139, 7.956], [4.544, 0.043, 5.153], [1.543, 9.95, 13.882], [3.585, 3.986, 11.916], [4.994, 9.402, 12.136], [9.673, 9.13, 9.602], [5.759, 1.071, 5.706], [3.595, 9.379, 7.304], [5.473, 6.853, 11.417], [5.392, 2.007, 9.88], [9.48, 6.137, 6.926], [4.825, 4.748, 12.844], [8.721, 3.647, 7.277], [3.735, 7.748, 5.294], [1.718, 9.253, 9.71], [0.486, 8.895, 5.67], [0.447, 2.323, 10.286], [8.64, 6.971, 10.876], [1.92, 6.02, 6.474], [4.563, 8.34, 8.108], [8.192, 2.151, 10.197], [1.916, 9.595, 5.225], [4.642, 7.508, 14.602], [0.292, 7.362, 5.1], [4.595, 8.177, 11.243], [6.772, 1.34, 10.429], [8.717, 0.44, 5.801], [3.476, 9.358, 5.675], [0.119, 4.393, 5.518], [10.071, 3.192, 6.512], [9.495, 2.824, 10.904], [9.642, 1.796, 5.8], [0.574, 0.648, 8.3], [7.824, 10.148, 14.437], [2.023, 9.994, 12.296], [3.49, 2.451, 12.31], [8.234, 5.179, 7.414], [8.84, 9.251, 12.185], [5.866, 0.78, 7.302], [6.67, 5.822, 22.404], [10.071, 2.969, 19.808], [4.922, 6.936, 22.113], [6.591, 6.75, 18.562], [6.669, 4.449, 23.876], [4.773, 4.152, 19.865], [1.423, 3.159, 23.504], [6.939, 0.481, 20.285], [3.172, 4.45, 23.875], [6.575, 2.91, 19.692], [8.422, 8.409, 23.5], [2.257, 1.578, 16.577], [1.424, 9.664, 21.917], [3.232, 0.198, 20.319], [8.419, 3.971, 19.953], [6.547, 8.44, 19.956], [3.17, 5.822, 22.402], [3.171, 9.699, 23.876], [10.171, 0.576, 22.4], [10.171, 4.452, 23.877], [3.172, 2.009, 23.931], [6.672, 7.258, 23.929], [10.026, 6.676, 18.67], [1.423, 4.413, 21.92], [8.129, 4.485, 16.302], [5.413, 1.567, 14.458], [8.411, 5.084, 18.314], [4.884, 5.302, 18.203], [2.089, 7.001, 16.535], [8.42, 4.414, 21.921], [8.422, 3.158, 23.504], [3.154, 3.066, 19.845], [10.172, 2.01, 23.928], [3.17, 7.258, 23.926], [4.922, 1.687, 22.114], [10.172, 7.261, 23.928], [1.382, 3.118, 17.694], [1.594, 2.912, 15.097], [8.191, 0.145, 18.18], [8.42, 9.663, 21.916], [8.359, 7.767, 18.463], [6.642, 5.533, 20.248], [7.398, 2.587, 17.344], [2.895, 8.334, 19.426], [8.421, 6.938, 22.112], [0.075, 8.652, 16.922], [6.957, 3.651, 14.96], [1.318, 4.632, 16.314], [9.799, 3.924, 15.447], [1.715, 0.219, 17.925], [1.421, 9.889, 19.684], [6.671, 0.573, 22.403], [10.476, 8.32, 19.694], [3.32, 5.684, 20.21], [10.171, 9.702, 23.87], [1.422, 8.409, 23.5], [4.921, 9.66, 21.919], [1.423, 1.69, 22.113], [8.542, 9.394, 19.814], [1.353, 3.884, 19.699], [4.922, 4.411, 21.918], [6.672, 2.009, 23.93], [6.672, 9.7, 23.875], [4.922, 8.406, 23.502], [7.029, 6.282, 16.49], [8.421, 1.689, 22.112], [3.171, 0.573, 22.404], [3.281, 6.668, 18.35], [1.421, 6.938, 22.111], [4.733, 9.388, 19.679], [10.17, 5.824, 22.404], [4.922, 3.158, 23.502], [9.406, 8.025, 14.549], [3.234, 4.878, 15.581], [6.586, 7.672, 14.919], [10.474, 10.37, 13.99], [0.89, 5.793, 14.521], [7.017, 6.262, 13.518], [4.943, 7.889, 18.1], [3.028, 7.706, 11.614], [0.442, 7.516, 15.677], [10.121, 0.228, 20.292], [1.606, 8.367, 14.328], [7.398, 1.742, 13.868], [4.836, 3.418, 15.333], [4.31, 0.681, 12.98], [3.024, 6.394, 14.034], [2.279, 4.76, 12.483], [4.001, 2.27, 16.829], [10.046, 6.118, 16.632], [5.358, 0.35, 18.235], [1.401, 5.534, 18.401], [6.851, 1.292, 18.549], [0.54, 3.822, 13.54], [10.038, 5.517, 20.29]]}, "structure_after_r2SCAN": {"cell_angstrom": [10.5, 10.5, 29.0], "elements": "O O Si O O O O O O Si Si Si Si O O Si O Si O O O Si Si O O Si O O Si O O O O Si O Si Si O O Si O O O O O O O O Si O O O Si O O O O Si Si Si Si O Si Si O O O O O Si O O Hf O O Hf O Hf Hf O O O Hf Hf O O Hf O Hf O Hf O O O Hf O Hf O O O O O Hf O O O O O O O O O O O O O O O O Hf O O Hf Hf O O O Hf O O Hf Hf O O O Hf O O Hf Hf O Hf Hf Hf O O Lu O O O O O W O O Lu Lu Lu Lu O O O O O W Lu O", "tags": "11001001010010001110111011101010100111100110100101100101011000010011101021212121212121112222221211111221222211121111211111121122221122221221212211111111111111111111111", "positions_angstrom": [[9.394, 2.536, 12.433], [4.43, 8.718, 9.638], [0.344, 5.976, 5.996], [9.718, 9.804, 5.185], [2.566, 0.534, 14.4], [4.152, 6.838, 7.683], [7.251, 0.693, 5.069], [9.53, 4.419, 10.657], [0.529, 8.757, 7.304], [9.134, 9.515, 13.58], [0.458, 9.596, 8.676], [3.5, 6.407, 6.256], [6.17, 5.962, 12.254], [6.832, 5.11, 6.546], [0.654, 3.058, 7.728], [5.507, 4.121, 6.415], [6.936, 10.446, 9.548], [9.51, 8.343, 10.948], [7.824, 5.53, 8.914], [6.113, 8.684, 7.689], [2.844, 2.26, 8.925], [4.34, 2.979, 9.189], [8.295, 5.46, 10.445], [4.323, 5.068, 5.8], [0.502, 7.982, 11.505], [1.873, 8.743, 11.141], [4.043, 4.13, 10.308], [5.189, 3.599, 7.923], [1.208, 2.059, 8.848], [5.562, 2.706, 5.543], [7.091, 4.927, 11.393], [8.28, 10.356, 7.273], [6.616, 1.296, 12.012], [6.818, 10.139, 7.956], [4.544, 0.043, 5.153], [1.546, 10.083, 13.627], [3.677, 4.195, 11.89], [5.124, 9.451, 12.087], [9.663, 9.12, 9.529], [5.759, 1.071, 5.706], [3.595, 9.379, 7.304], [5.634, 7.003, 11.132], [5.337, 1.919, 9.887], [9.48, 6.137, 6.926], [4.746, 5.224, 12.734], [8.721, 3.647, 7.277], [3.735, 7.748, 5.294], [1.754, 9.202, 9.602], [0.486, 8.895, 5.67], [0.422, 2.307, 10.267], [8.732, 6.953, 10.84], [1.92, 6.02, 6.474], [4.563, 8.34, 8.108], [8.139, 2.195, 10.054], [1.916, 9.595, 5.225], [4.568, 7.81, 14.454], [0.292, 7.362, 5.1], [4.672, 8.277, 11.161], [6.776, 1.33, 10.414], [8.717, 0.44, 5.801], [3.476, 9.358, 5.675], [0.119, 4.393, 5.518], [10.071, 3.192, 6.512], [9.437, 2.766, 10.841], [9.642, 1.796, 5.8], [0.574, 0.648, 8.3], [7.842, 10.106, 14.317], [2.057, 10.11, 12.053], [3.91, 2.829, 12.703], [8.234, 5.179, 7.414], [8.818, 9.355, 11.988], [5.866, 0.78, 7.302], [6.759, 5.669, 21.93], [10.094, 2.8, 19.402], [5.01, 6.782, 21.638], [6.663, 6.671, 18.208], [6.757, 4.296, 23.402], [4.821, 4.02, 19.371], [1.511, 3.005, 23.03], [6.968, 0.326, 19.772], [3.261, 4.296, 23.4], [6.655, 2.749, 19.052], [8.51, 8.256, 23.025], [2.181, 1.634, 16.238], [1.512, 9.511, 21.443], [3.342, 0.094, 19.846], [8.45, 3.809, 19.476], [6.594, 8.285, 19.541], [3.258, 5.669, 21.927], [3.259, 9.546, 23.402], [10.26, 0.422, 21.926], [10.26, 4.299, 23.402], [3.26, 1.855, 23.456], [6.76, 7.105, 23.454], [10.165, 6.588, 18.332], [1.511, 4.26, 21.446], [8.033, 4.745, 15.788], [5.508, 1.421, 14.463], [8.405, 4.88, 17.795], [5.058, 5.203, 17.745], [2.058, 7.256, 16.267], [8.508, 4.26, 21.447], [8.51, 3.005, 23.029], [3.163, 2.987, 19.348], [10.26, 1.857, 23.454], [3.259, 7.105, 23.452], [5.01, 1.534, 21.639], [10.26, 7.108, 23.453], [1.189, 3.103, 17.269], [1.601, 3.092, 14.698], [8.238, -0.063, 17.677], [8.508, 9.51, 21.442], [8.478, 7.6, 18.201], [6.751, 5.342, 19.816], [7.392, 2.219, 16.613], [3.005, 8.234, 18.93], [8.509, 6.785, 21.638], [-0.082, 8.822, 16.531], [6.728, 3.844, 14.615], [1.281, 4.694, 15.96], [9.639, 4.078, 14.917], [1.756, 0.185, 17.497], [1.545, 9.771, 19.223], [6.759, 0.42, 21.929], [10.65, 8.202, 19.274], [3.484, 5.595, 19.724], [10.259, 9.548, 23.395], [1.511, 8.255, 23.026], [5.009, 9.507, 21.444], [1.511, 1.537, 21.639], [8.627, 9.311, 19.362], [1.345, 3.771, 19.259], [5.011, 4.258, 21.444], [6.76, 1.855, 23.455], [6.76, 9.546, 23.4], [5.01, 8.253, 23.028], [7.116, 6.533, 16.141], [8.509, 1.536, 21.638], [3.259, 0.42, 21.93], [3.418, 6.551, 17.822], [1.509, 6.785, 21.637], [4.819, 9.287, 19.198], [10.259, 5.671, 21.93], [5.011, 3.004, 23.028], [9.496, 8.042, 14.161], [3.241, 5.118, 15.543], [6.5, 8.085, 14.791], [10.469, 10.477, 13.753], [0.937, 5.925, 14.228], [7.016, 6.632, 13.4], [5.051, 7.809, 17.626], [3.113, 7.765, 11.569], [0.444, 7.643, 15.392], [10.208, 0.089, 19.82], [1.652, 8.52, 14.07], [7.471, 1.816, 13.959], [4.63, 3.422, 14.867], [4.458, 0.759, 12.881], [3.055, 6.603, 13.857], [2.26, 4.838, 12.226], [3.886, 2.378, 16.503], [10.1, 6.182, 16.299], [5.402, 0.166, 17.642], [1.514, 5.475, 17.995], [6.89, 1.113, 17.96], [0.438, 4.006, 13.182], [10.121, 5.314, 19.829]]}, "run_times": ["melt and quench of 2 cells with the learned potential PET-MAD, 64 runs (167 atoms): 3,317 to 6,830 s each on 4 vCPUs (AMD EPYC).", "r²SCAN relaxation, 128 runs (167 atoms): 148 to 882 s each on 16 vCPUs (AMD EPYC, Intel Xeon).", "HSE06 single point, 4 runs (167 atoms): 535 to 853 s each on 16 vCPUs (AMD EPYC, Intel Xeon)."]}